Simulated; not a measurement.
{"formula": "IrPS", "space_group": "P2_13", "property": "band gap under pressure", "method": {"name": "r²SCAN, from cells of slightly less and more volume with the shape and atoms relaxed, at 0 K", "program": "dft", "known_error": "In our tests of r²SCAN on nine mostly stiff crystals without moments, the gap's dE/d ln V was on average 1.0 eV from the measured one and its dE/dP 7 meV per GPa, though a soft crystal's error per GPa can be many times that."}, "notes": ["The slopes leave out spin–orbit coupling, which can change them.", "The remaining notes are on the crystal's structure and ground state.", "The gap in r²SCAN is typically 20 to 30% too narrow, by our tests."], "values": {"gap_slope_with_pressure_meV_per_GPa": -12.5, "gap_slope_with_log_volume_eV": 2.55, "least_direct_gap_slope_with_log_volume_eV": -2.24, "hydrostatic_bulk_modulus_GPa": 205}, "structure": {"cell": {"a": 5.667}, "sites": [["Ir", "4a", 0.2562, 0.2562, 0.2562], ["P", "4a", 0.8616, 0.8616, 0.8616], ["S", "4a", 0.64, 0.64, 0.64]], "relaxed_in": "r²SCAN", "starting_structure": "a calculated one from the Materials Project"}, "ground_state": {"method": "r²SCAN", "program": "dft", "energy_above_hull_meV_per_atom": 14, "band_gap_eV": 2.1, "band_gap_with_spin_orbit_eV": 2.04, "magnetic_order": "none"}, "notes_on_the_results": {"notes": ["With 2% less and more volume (steps of 0.02 in ln V), and the shape and atoms relaxed, the pressure changes by +4.29 and −3.89 GPa, which is a bulk modulus of 205 GPa.", "The r²SCAN gap changes by −52 meV when squeezed and by +50 meV when stretched, so dE/d ln V is 2.55 eV and dE/dP is −12.5 meV per GPa.", "The least direct gap changes by +43 meV when squeezed and by −46 meV when stretched, so its dE/d ln V is −2.24 eV and its dE/dP is 11.0 meV per GPa.", "The remaining notes are on the crystal's structure and ground state.", "The crystal lies 14 meV per atom above another structure of this formula, one built by analogy with a form of IrSbS, in space group Pca2_1."]}, "run_times": {"this_property": ["r²SCAN relaxation in a fixed cell, 3 runs (12 atoms, 250 k-points): from 9 s (3 steps) to 11 s (4 steps) on 16 vCPUs (AMD EPYC), summing to 31 s.", "r²SCAN single point with band energies, 3 runs (12 atoms, 54 k-points, bands at 33 k-points): 13 to 16 s each on 4 vCPUs (AMD EPYC), summing to 43 s.", "Together these used 11 vCPU-minutes."]}}